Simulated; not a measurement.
{"formula": "Ca3Ti2O7", "space_group": "Cmc2_1", "property": "second-order optical susceptibility", "method": {"name": "r²SCAN perturbation theory to third order, for the electrons at low frequency with the ions held", "program": "The DFT code, with our own scripts for the figures over directions", "known_error": "In our tests on 17 crystals with gaps over 1.5 eV in r²SCAN, a main entry was typically 15% from the one measured with infrared light and at worst 3 times it, in NaNO₂, and small entries were far rougher."}, "notes": ["The response has local fields but no excitons, and keeps r²SCAN's own gap, which is about 2.9 eV on its k-mesh, though a mesh can miss the band edges.", "d is half of χ⁽²⁾, in Voigt's notation with x, y and z along a, b and c. Symmetry, and Kleinman's at low frequency, gives the entries that aren't listed, and all change sign in the inverted crystal.", "A powder's d is Kurtz and Perry's root mean square over orientations, which ignores phase matching. The largest d is a size, without its sign.", "The remaining notes are on the crystal's structure and ground state.", "The gap in r²SCAN is typically 20 to 30% too narrow, by our tests."], "values": {"powder_d_pm_per_V": 3.3, "largest_d_with_pump_and_harmonic_polarised_alike_pm_per_V": 4.79, "light_polarised_for_that_d": "along c", "d_pm_per_V": {"d33": -4.79, "d32": -2.4, "d31": -1.77}, "refractive_indices_for_light_polarised": {"along a": 2.183, "along b": 2.226, "along c": 2.218}, "miller_ratio_pm_per_V": 0.056}, "measured": ["Measured: refractive index 2.22 (at 589 nm, in the basal plane).", "Measured: refractive index 2.16 (at 589 nm, along c)."], "structure": {"cell": {"a": 19.387, "b": 5.406, "c": 5.451}, "sites": [["Ca", "4a", 0, 0.2463, 0], ["Ca", "8b", 0.1876, 0.2415, 0.076], ["Ti", "8b", 0.0996, 0.2499, 0.5438], ["O", "4a", 0, 0.3214, 0.5517], ["O", "8b", 0.0843, 0.0388, 0.2446], ["O", "8b", 0.1121, 0.4601, 0.8241], ["O", "8b", 0.1976, 0.1862, 0.5164]], "relaxed_in": "r²SCAN", "starting_structure": "a calculated one from the Materials Project"}, "ground_state": {"method": "r²SCAN", "program": "dft", "energy_above_hull_meV_per_atom": 11, "magnetic_order": "none"}, "notes_on_the_results": {"notes": ["Miller's ratio is the powder's d over the cube of the mean linear susceptibility. The run bounds its own numerical error at 0.05 pm/V in an entry of d."]}, "run_times": {"this_property": ["r²SCAN DFPT Raman tensors and χ⁽²⁾ with their ground state (24 atoms, 36 k-points, 240-point k-mesh for the field's response in a reduced basis): 43 min on 16 vCPUs (AMD EPYC)."]}}